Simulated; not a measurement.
{"formula": "Zn(IO3)(OH)", "space_group": "Cc", "property": "spin–orbit splittings at the band edges", "method": {"name": "r²SCAN with spin–orbit coupling", "program": "dft", "known_error": "In our tests on 11 semiconductors with no atom heavier than tellurium, r²SCAN's split-off energies were typically 5% under the measured ones (in Carrier and Wei, arXiv:cond-mat/0403409), while its gaps are usually too narrow, and its spin splittings have had only one test against measurement (Sakano et al., arXiv:1205.3005)."}, "notes": ["The bands, and so the gap, were made self-consistent with spin–orbit coupling, with no atom moved.", "Coordinates of k are in the reciprocal axes of the conventional cell.", "The remaining notes are on the crystal's structure and ground state.", "The gap in r²SCAN+rVV10 is typically 20 to 30% too narrow, by our tests."], "structure": {"cell": {"a": 5.522, "b": 11.221, "c": 6.261, "beta": 96.69}, "sites": [["Zn", "4a", 0, 0.0451, 0], ["H", "4a", 0.2035, 0.4356, 0.7538], ["I", "4a", 0.3845, 0.1808, 0.7186], ["O", "4a", 0.1517, 0.343, 0.406], ["O", "4a", 0.1518, 0.1927, 0.9026], ["O", "4a", 0.3267, 0.0278, 0.6291], ["O", "4a", 0.3799, 0.4301, 0.7813]], "relaxed_in": "r²SCAN+rVV10", "starting_structure": "a calculated one from the Materials Project"}, "values": {"r²SCAN_gap_without_the_coupling_eV": 3.93, "r²SCAN_gap_with_the_coupling_eV": 3.83, "valence_top_at": "near k = (0.5, 0, 0.19)", "conduction_bottom_at": "near k = (0, 0.17, 0)", "valence_spin_splitting_meV": 13, "conduction_spin_splitting_meV": 45, "conduction_spin_splitting_coefficient_α_eV_Å": 0.25}, "ground_state": {"method": "r²SCAN+rVV10", "program": "dft", "energy_above_hull_meV_per_atom": 56, "magnetic_order": "none"}, "notes_on_the_results": {"notes": ["Without the coupling, neither edge is a threefold level that lies clear of the other bands, so no split-off energy is given.", "Spins at the valence edge: the band's two branches lie 13 meV apart, with their spins along [0 1 0]. The edge is a valley away from the k-points at which time reversal makes them meet, so it has no linear coefficient. Of such points the band comes nearest to the edge at the zone-boundary point k = (0.5, 0.5, 0), 112 meV lower, near which its branches part by 2αk, with α of 0.08 eV Å roughly along [0 1 −2], under 0.05 roughly along [3 1 2], and next to nothing at right angles to both.", "Spins at the conduction edge: the band's two branches lie 45 meV apart. The edge lies 0.093 Å⁻¹ from Γ, where time reversal makes them meet, and 14 meV lower than the band there. Near Γ they part by 2αk, with a linear coefficient α of 0.25 eV Å along [0 1 0], 0.19 along [2 0 1], and next to nothing at right angles to both. The spins turn the opposite way to k as k goes round the point, in Dresselhaus's pattern. Their component along any one axis makes up at most 63% of their squared length, with each direction of k weighted by its splitting squared. Rashba's pattern makes up 12% of the spins' squared length, with the same weights.", "The remaining notes are on the crystal's structure and ground state.", "Another structure of this formula, in space group Cc too but with its atoms arranged differently, lies 6 meV per atom below the crystal."]}, "run_times": {"this_property": ["r²SCAN single point (14 atoms, 48 k-points): 11 s on 4 vCPUs (AMD EPYC).", "r²SCAN single point (14 atoms, 240 k-points): 16 s on 16 vCPUs (AMD EPYC).", "r²SCAN single point with band energies (14 atoms, 48 k-points, bands at 95 k-points): 9 s on 16 vCPUs (AMD EPYC).", "r²SCAN single point with band energies (14 atoms, 48 k-points, bands at 23 k-points): 17 s on 4 vCPUs (AMD EPYC).", "r²SCAN+SOC single point with band energies (14 atoms, 48 k-points, with a search for the band edges over many further k-points): 29 s on 16 vCPUs (AMD EPYC).", "Together these used 16 vCPU-minutes."]}}